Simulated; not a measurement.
{"formula": "TiPd12Bi3", "space_group": "P4/mmm", "property": "electric field gradients and quadrupole couplings", "method": {"name": "r²SCAN", "program": "dft", "known_error": "In our tests on 74 crystals, 83 quadrupole couplings of various elements lay typically 10% from the measured ones, and within 25% four times in five, though small ones can be far off."}, "notes": ["Spin–orbit coupling is left out, which can move the gradients at and beside Bi. In our tests it moved some heavy elements' by next to nothing, and Bi's in Bi₂Se₃ by over half."], "caution": "Some of these results are doubtful; see the notes after them.", "structure": {"cell": {"a": 4.043, "c": 16.277}, "sites": [["Ti", "1a", 0, 0, 0], ["Pd", "1c", 0.5, 0.5, 0], ["Pd", "1d", 0.5, 0.5, 0.5], ["Pd", "2h", 0.5, 0.5, 0.2424], ["Pd", "4i", 0, 0.5, 0.1121], ["Pd", "4i", 0, 0.5, 0.3714], ["Bi", "1b", 0, 0, 0.5], ["Bi", "2g", 0, 0, 0.2439]], "relaxed_in": "r²SCAN", "starting_structure": "a calculated one from the Alexandria database"}, "values": {"sites": null}, "ground_state": {"method": "r²SCAN", "program": "dft", "energy_above_hull_meV_per_atom": 30, "magnetic_order": "none"}, "notes_on_the_results": {"notes": ["The gradients are for atoms at rest. Vzz is the tensor's principal value of largest size, in 10²¹ V/m², and η its asymmetry. C_Q is the size of eQVzz/h, for ²⁰⁹Bi, which has spin 9/2 and Q = −422 mb (arXiv:2503.19488). A site's number counts its element's sites in the structure's order. None is given as a value, since a gradient at Bi didn't settle.", "The gradient at Bi1 didn't settle, since its Vzz of about +0.21 changes by 0.35 on a coarser mesh of k-points.", "At Bi2, Vzz = +3.66 along c and η = 0, so ²⁰⁹Bi has C_Q = 37.3 MHz and its highest NQR line at 6.22 MHz. A coarser mesh of k-points changes it by 10%.", "By Löwdin's projections, Bi2's p orbital along the axis of Vzz holds 1.04 electrons, and the two across it 1.03 each on average. These counts move charge from anions to cations, so they compare only between sites with like neighbours, and to about 0.03 electron. In our tests an imbalance of under 0.2 electron followed the gradient poorly.", "Vzz at other sites: Ti +0.20, Pd1 −7.41, Pd2 −8.94, Pd3 −8.77, Pd4 −9.29, Pd5 −8.10.", "At another element's site that isn't called unsure, a coarser mesh of k-points may change the gradient by up to a quarter, or by 0.04 × 10²¹ V/m² where it is small."]}, "run_times": {"this_property": ["r²SCAN single point with electric field gradients (16 atoms, 726 k-points, 800 eV cutoff): 92 s on 16 vCPUs (Intel Xeon).", "r²SCAN single point with electric field gradients (16 atoms, 324 k-points, 800 eV cutoff): 4.1 min on 4 vCPUs (Intel Xeon).", "r²SCAN single point (16 atoms, 864 k-points): 43 s on 16 vCPUs (Intel Xeon).", "Together these used 52 vCPU-minutes."]}}